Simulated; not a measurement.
{"formula": "Zr3Ni4Bi4", "space_group": "I-42m", "property": "large polarons", "method": {"name": "r²SCAN, by Fröhlich's model and Feynman's solution of it, from the band masses, the Born charges and the vibrations at Γ", "program": "dft", "known_error": "In our tests on six simple semiconductors and halides, the electrons' coupling lay within 20% of the value that follows from measurements in five (listed by Devreese, arXiv:cond-mat/0004497) and was half of it in CuCl (whose measured phonon we took from memory), and holes, edges of d or f bands and compounds of Pb, Bi or Po weren't tested."}, "notes": ["Spin–orbit coupling is left out. Where an edge is made of the levels of Bi, other than s levels, it can change that carrier's mass severalfold, and the other values change with the mass.", "Masses are in electron masses, at the polar phonons' energy from each band edge, and α is the Fröhlich coupling. The model leaves out short-range forces, which can trap a carrier whatever its α.", "Here k is in the reciprocal vectors of the cell that is given."], "caution": "Some of these results are doubtful; see the notes after them.", "values": {"electron_frohlich_coupling": 0.151, "electron_polaron_binding_meV": 4.3, "electron_polaron_mass_m_e": 0.73, "hole_frohlich_coupling": 0.179, "hole_polaron_binding_meV": 5.1, "hole_polaron_mass_m_e": 0.68, "mean_longitudinal_polar_phonon_meV": 28}, "structure": {"cell": {"a": 6.205, "c": 12.228}, "sites": [["Zr", "2a", 0, 0, 0], ["Zr", "4d", 0, 0.5, 0.25], ["Ni", "8i", 0.2345, 0.2345, 0.1301], ["Bi", "4c", 0, 0.5, 0], ["Bi", "4e", 0, 0, 0.2682]], "relaxed_in": "r²SCAN", "starting_structure": "a calculated one from the Open Quantum Materials Database"}, "ground_state": {"method": "r²SCAN", "program": "dft", "energy_above_hull_meV_per_atom": 0, "magnetic_order": "none"}, "notes_on_the_results": {"notes": ["ε∞ is 20.35 and ε₀ is 24.5, and 1/ε∞ − 1/ε₀, as a mean over directions, is 0.00837. The longitudinal polar modes that screen most lie at about 28 meV.", "Electrons, at the zone-boundary point k = (0, 0, 1): the conductivity mass is 0.71, and α uses ⟨√m⟩² = 0.67. Summed over the polar modes, α is 0.15, and with a mean phonon of 28 meV the length √(ħ/2mω) is 14.1 Å. The polaron is bound by 4.3 meV, and its mass is 0.73.", "Holes, at the zone-boundary point k = (0.5, 0.5, 0): the conductivity mass is 0.65, and α uses ⟨√m⟩² = 0.95. Summed over the polar modes, α is 0.18, and with a mean phonon of 28 meV the length √(ħ/2mω) is 11.9 Å. The polaron is bound by 5.1 meV, and its mass is 0.68. With the band's anisotropy, the coupling adds to the polaron's mass, to first order, as α = 0.26 would in a round band. By direction and band, the masses run from about 0.37 to 63 or more, so one mass stands for them only roughly. Another valley at Γ, 0.13 eV further from the gap, is left out.", "Each band within 0.12 eV of an edge is calculated out to 0.4 Å⁻¹ from it, and interpolated smoothly between the calculated directions. The conductivity mass is from the carriers' mean squared speed in those bands, by Boltzmann's weights. Their kT is set to two fifths of the phonons' energy, so that a parabolic band's current would be carried at that energy.", "For the coupling and the range of masses, a band is taken as a parabola in each direction, which understates α and the polaron's mass where it flattens further out. Where it doesn't reach the phonons' energy, the parabola is fitted where it comes nearest to that, and is rough. In the coupling, a split-off band counts by its Boltzmann factor at 300 K, or is left out if it's over 0.04 eV away and flat in some direction. A polaron's mass is the conductivity mass times the factor that Feynman's whole solution gives for the ellipsoid that best fits its band.", "With so narrow a calculated gap, ε∞ and a light band's mass can be far off, and the polarons' values with them.", "The remaining notes are on the crystal's structure and ground state.", "Spin–orbit coupling narrows the gap in r²SCAN little, if at all. In our tests on such compounds of Pb, Bi or Po, that gap was typically 20 to 30% narrower than HSE06's, which may itself be too wide."]}, "run_times": {"this_property": ["r²SCAN DFPT Γ-point phonons, permittivity and Born charges with their ground state (11 atoms, 5×5×5 k-mesh, further k-points of its own for the field's response): 2.0 min on 16 vCPUs (Intel Xeon).", "r²SCAN single point with band energies, 5 runs (11 atoms, 5×5×5 k-mesh): from 26 s (bands at 13 k-points) to 66 s (bands at 49 k-points) on 4 vCPUs (Intel Xeon), summing to 3.5 min.", "r²SCAN single point with band energies (11 atoms, 5×5×5 k-mesh, bands at 169 k-points): 2.0 min on 4 vCPUs (Intel Xeon).", "Together these used 54 vCPU-minutes."]}}